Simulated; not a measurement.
{"formula": "RhPtCu2", "space_group": "R-3m", "property": "magnetic ground state among collinear orders", "method": {"name": "r²SCAN", "program": "dft", "known_error": "On metals with no moment on V to Ni or in an f shell in our tests, it told rightly whether a magnet has a net moment or is an antiferromagnet in 4 of 7, gave moments to 7 of 18 that have no magnetic order, and made weak magnets' moments several times too large. Its competing phases and elements may have used any of our builds. Put on one zero, their energies agreed within 0.13 meV per atom in nine of ten, but about one magnetic run in fifty ended in another state."}, "notes": ["The moments are spins alone, and a site's is that within a sphere whose radius is about 0.4 of its atom's shortest bond.", "The values with spin–orbit coupling rest on a further run, with no atom moved and the spins started along c. All the others leave it out.", "The magnetic orders were compared without spin–orbit coupling, which is strong on Rh, and can change which is lowest.", "r²SCAN can give a metal moments that are too large, or that the real one lacks, and can choose the wrong order."], "caution": "Some of these results are doubtful; see the notes after them.", "structure": {"cell": {"a": 2.683, "c": 25.511}, "sites": [["Rh", "3a", 0, 0, 0], ["Pt", "3b", 0, 0, 0.5], ["Cu", "6c", 0, 0, 0.2513]], "relaxed_in": "r²SCAN", "starting_structure": "a calculated one from the Alexandria database"}, "values": {"magnetic_order": "ferromagnetic", "kind_of_order_is_decided_in_this_method": false, "net_moment_μB_per_formula_unit": 0.51, "magnetisation_T": 0.11, "site_moments_μB": {"Rh": 0.41, "Cu": 0.04}, "spin_polarisation_at_fermi_level_percent": -47, "with_spin_orbit": {"sizes_of_spin_moments_μB": {"Rh": 0.4}, "net_spin_moment_μB_per_formula_unit": 0.52}, "without_it_on_the_same_k_points": {"sizes_of_spin_moments_μB": {"Rh": 0.46}, "net_spin_moment_μB_per_formula_unit": 0.6}, "list_of_orders": [{"order": "parallel spins", "energy_meV_per_magnetic_atom": 0}, {"order": "spins opposed in all of the Rh–Rh pairs at 8.63 Å", "energy_meV_per_magnetic_atom": 5.3}, {"order": "no moments", "energy_meV_per_magnetic_atom": 26}]}, "ground_state": {"method": "r²SCAN", "program": "dft", "energy_above_hull_meV_per_atom": 74}, "notes_on_the_results": {"notes": ["By their coarse meshes of k-points, the list's energies can be several meV off.", "The polarisation is averaged over about 0.1 eV, and is negative since it favours the minority spin.", "The magnetic order is undecided, since the lowest states are too close to rank with confidence. One of them has opposed spins and no net moment, and the values are for another.", "This is the lowest state found from six collinear starts. The list's distances and energies, per Rh, are from rougher runs with fewer k-points, on the structure relaxed from parallel spins. With the two compared states relaxed and with the full k-points, the best other state lies 1.6 meV per Rh higher."]}}